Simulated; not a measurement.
{"formula": "YZnPO", "space_group": "R-3m", "property": "lattice thermal conductivity", "of": {"temperature_K": 300}, "method": {"name": "the phonons' Boltzmann equation with three-phonon, four-phonon and isotope scattering, and wave-like tunnelling between branches, on forces from r²SCAN", "program": "The DFT code, phono3py 4.13 and FourPhonon 1.3, with our own scripts for the force constants", "known_error": "In our test of r²SCAN near 300 K on 44 crystals that are bonded in three dimensions, it lay typically 13% above single crystals' measured values and 50% above polycrystals', and one in ten was off by a factor of 2."}, "notes": ["The crystal is taken as perfectly ordered, and any mixing of its elements on one kind of site, as in a solid solution, would usually lower the conductivity, and greatly if their masses differ widely.", "The conductivity is a mean over directions, for the perfect lattice as it is at 0 K, whether or not that survives to this temperature.", "The force constants were fitted to the forces in 108 randomly displaced supercells, with Born charges found by perturbation theory with r²SCAN.", "The strongest bonds set the cubic forces' share, which says little of a loosely held atom.", "The carriers' medians are weighted by the heat that each mode carries, and that of the free path needn't be the product of the other two. These medians follow whichever modes still carry the heat, so more scattering can raise them.", "Branches are counted from the lowest at each wavevector.", "The phonons' mesh has 1,521 wavevectors, and a listed mode's share of the heat is that of all its equivalent wavevectors together. The modes nearest Γ also stand for the longer waves that the mesh misses, so their shares, and those of the lowest frequencies, depend on the mesh.", "Tunnelling between branches is in the conductivity, and is left out of the shares of the heat and of the medians.", "The grains' walls are taken to scatter every phonon. The values by axis within one grain have the bulk crystal's tunnelling.", "Wavevectors q are in the reciprocal axes of the conventional cell.", "The remaining notes are on the crystal's structure and ground state.", "The gap in r²SCAN is typically 20 to 30% too narrow, by our tests."], "caution": "The crystal's structure or ground state is in some doubt; see the notes after the results.", "values": {"conductivity_W_per_m_K": 8.6, "conductivity_by_axis_W_per_m_K": {"a": 9.8, "b": 9.8, "c": 6.0}, "isotopically_pure_conductivity_W_per_m_K": 8.8, "conductivity_in_100_nm_grains_W_per_m_K": 4.8, "conductivity_by_axis_within_one_100_nm_grain_W_per_m_K": {"a": 5.7, "b": 5.7, "c": 3.1}, "frequency_below_which_heat_is_carried_in_100_nm_grains_cm-1": {"50%": 87, "90%": 158}, "percent_of_heat_by_the_lowest_three_branches_in_100_nm_grains": 59, "lattice_thermal_diffusivity_mm2_per_s": 3.9, "isochoric_heat_capacity_MJ_per_m3_K": 2.2, "heat_carriers": {"median_free_path_nm": 70, "median_speed_km_per_s": 3.2, "median_lifetime_ps": 19, "percent_of_heat_capacity_that_carries_half_the_heat": 0.64}, "frequency_below_which_heat_is_carried_cm-1": {"50%": 59, "90%": 132}, "percent_of_heat_by_frequency_cm-1": {"0 to 40": 24, "40 to 60": 26, "60 to 80": 13, "80 to 100": 16, "100 to 120": 9, "120 to 140": 5, "140 to 160": 3, "160 to 180": 2, "over 180": 4}, "percent_of_heat_by_branch": {"1": 22, "2": 25, "3": 27, "4": 6, "5": 6, "6": 3, "7 to 24": 10}, "modes_that_carry_the_most_heat": [{"branch": 3, "at": "q = (1/13, 0, 0)", "equivalent_wavevectors": 6, "frequency_cm-1": 47, "speed_km_per_s": 6.1, "lifetime_ps": 45, "percent_of_heat": 5.4}, {"branch": 3, "at": "q = (0, 1/13, 1/3)", "equivalent_wavevectors": 6, "frequency_cm-1": 52, "speed_km_per_s": 6.0, "lifetime_ps": 48, "percent_of_heat": 4.7}, {"branch": 1, "at": "q = (1/13, 0, 1/3)", "equivalent_wavevectors": 6, "frequency_cm-1": 29, "speed_km_per_s": 3.3, "lifetime_ps": 130, "percent_of_heat": 3.9}, {"branch": 2, "at": "q = (1/13, 0, 0)", "equivalent_wavevectors": 6, "frequency_cm-1": 26, "speed_km_per_s": 3.2, "lifetime_ps": 110, "percent_of_heat": 3.6}, {"branch": 3, "at": "q = (0, 0, 1/3)", "equivalent_wavevectors": 2, "frequency_cm-1": 23, "speed_km_per_s": 6.2, "lifetime_ps": 140, "percent_of_heat": 2.3}, {"branch": 3, "at": "q = (1/13, 0, 1/3)", "equivalent_wavevectors": 6, "frequency_cm-1": 50, "speed_km_per_s": 5.8, "lifetime_ps": 25, "percent_of_heat": 2.2}, {"branch": 2, "at": "q = (1/13, 0, 1/3)", "equivalent_wavevectors": 6, "frequency_cm-1": 30, "speed_km_per_s": 3.5, "lifetime_ps": 63, "percent_of_heat": 2.1}, {"branch": 1, "at": "q = (1/13, 0, 0)", "equivalent_wavevectors": 6, "frequency_cm-1": 25, "speed_km_per_s": 3.4, "lifetime_ps": 54, "percent_of_heat": 2.0}], "heat_capacity_weighted_anharmonic_linewidth_percent_of_frequency": 2.0, "cubic_forces_at_classical_thermal_displacements_percent_of_harmonic": 18, "four_phonon_percent_of_heat_carrying_phonons_scattering": 7, "tunnelling_percent_of_conductivity": 2}, "structure": {"cell": {"a": 3.875, "c": 30.299}, "sites": [["Y", "6c", 0, 0, 0.1203], ["Zn", "6c", 0, 0, 0.3037], ["P", "6c", 0, 0, 0.3877], ["O", "6c", 0, 0, 0.1945]], "relaxed_in": "r²SCAN", "starting_structure": "a calculated one from the Materials Project"}, "ground_state": {"method": "r²SCAN", "program": "dft", "energy_above_hull_meV_per_atom": 0, "magnetic_order": "none"}, "notes_on_the_results": {"notes": ["The conductivity would be 8% higher without four-phonon scattering, and 1% lower in the relaxation-time approximation.", "Our own correction for the longest sound waves, which phono3py's mesh samples poorly, gives 12% of the conductivity.", "Tunnelling isn't calculated again for the mean values without four-phonon scattering, with one isotope of each element and in grains, but is held at 0.19 W/(m K).", "By the fitted force constants, the lowest optical mode at Γ is 86 cm⁻¹, moving the atoms mostly perpendicular to c, with 63% of its kinetic energy on Zn, 25% on P and 12% on Y; and the lowest mode of the waves that double the cell, at q = (0, 0, 3/2), is 44 cm⁻¹, moving the atoms mostly perpendicular to c, with 63% of its kinetic energy on Y and 18% on Zn.", "A separate calculation of its harmonic spectrum, by frozen waves, found no imaginary mode at its own wavevectors.", "The remaining notes are on the crystal's structure and ground state.", "Learned potentials relaxed some other structures of this formula and put them higher, and DFT didn't calculate them, so one may still be lower."]}, "run_times": {"this_property": ["Drawing of randomly displaced supercells: 1 s on 4 vCPUs (Intel Xeon).", "r²SCAN single point, 58 runs: from 12 s (24 atoms, 18 k-points) to 27 s (32 atoms, 15 k-points) on 4 vCPUs (AMD EPYC), summing to 20 min.", "r²SCAN single point, 54 runs: from 7 s (40 atoms, 12 k-points) to 26 s (40 atoms, 36 k-points) on 16 vCPUs (AMD EPYC), summing to 11 min.", "r²SCAN DFPT permittivity and Born charges with their ground state (8 atoms, 121 k-points, further k-points of its own for the field's response): 18 s on 16 vCPUs (AMD EPYC).", "phono3py and FourPhonon, phonon Boltzmann transport with three-phonon scattering and randomly sampled four-phonon processes, after a fit of force constants to given forces (8 atoms, 1,521 three-phonon q-points): 3.0 min on 16 vCPUs (Intel Xeon).", "Together these used 5.1 vCPU-hours."]}}